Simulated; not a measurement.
{"formula": "SrLaGa3", "space_group": "Cmcm", "property": "relaxed structure and formation energy", "method": {"name": "r²SCAN", "program": "dft", "known_error": "On alloys and other crystals with few anions or none in our tests, it missed measured formation enthalpies by 0.05 eV per atom and volumes by 1.5% on average. Its competing phases and elements may have used any of our builds. Put on one zero, their energies agreed within 0.13 meV per atom in nine of ten, but about one magnetic run in fifty ended in another state."}, "notes": ["A learned potential took the relaxation's first steps, and DFT finished it. No distortion of lower symmetry was looked for, except any that an order of spins or orbitals brings, so the crystal may be unstable against one.", "The hull is built from a list of measured and predicted phases of these elements, in the same method. Most of those were relaxed by a learned potential and then loosely by DFT, which in a few left the potential's cell as it was.", "The states at the Fermi level are averaged over about 0.1 eV.", "A label such as Ga1 counts that element's sites, in the structure's order.", "Our list of phases has no other structure of this formula, so none was compared."], "values": {"formation_energy_eV_per_atom": -0.681, "energy_above_hull_meV_per_atom": 11, "cohesive_energy_eV_per_atom": 3.53, "band_gap_eV": 0.0, "states_at_fermi_level_per_eV_per_atom": 0.51, "unenhanced_sommerfeld_coefficient_mJ_per_K2_per_mol_of_atoms": 1.21, "density_g_per_cm3": 5.42, "volume_Å3_per_atom": 26.68, "magnetic_order": "none", "dimensions_of_bonding": 3, "is_polar": false, "nearest_neighbours_Å": {"Ga–Ga": 2.48, "Sr–Ga": 3.29, "La–Ga": 3.35}, "neighbours": {"Sr": "7 Ga (2 at 3.29, 4 at 3.30 and 1 at 3.71 Å) and 4 Sr at 4.11 Å", "La": "12 Ga at 3.35 to 3.44 Å", "Ga1": "2 Ga at 2.54 Å (116° apart), 5 Sr (4 at 3.30 and 1 at 3.71 Å) and 2 La at 3.44 Å", "Ga2": "3 Ga (1 at 2.48 and 2 at 2.50 Å) and 6 La (2 at 3.35 and 4 at 3.36 Å)", "Ga3": "3 Ga (1 at 2.48 and 2 at 2.54 Å), 2 Sr at 3.29 Å and 4 La at 3.37 Å"}, "lowest_mixture_of_other_formulas": [{"formula": "LaGa2", "space_group": "P6/mmm", "share_of_atoms": 0.6, "formation_energy_eV_per_atom": -0.819, "structure_is_from": "the Materials Project"}, {"formula": "Sr8Ga7", "space_group": "P2_13", "share_of_atoms": 0.333, "formation_energy_eV_per_atom": -0.481, "structure_is_from": "the Materials Project"}, {"formula": "SrGa2", "space_group": "P6/mmm", "share_of_atoms": 0.067, "formation_energy_eV_per_atom": -0.602, "structure_is_from": "the Materials Project"}], "energy_above_that_mixture_meV_per_atom": 11}, "structure": {"cell": {"a": 4.526, "b": 27.284, "c": 4.322}, "sites": [["Sr", "4c", 0, 0.201, 0.25], ["La", "4c", 0, 0.9323, 0.25], ["Ga", "4c", 0, 0.3371, 0.25], ["Ga", "4c", 0, 0.523, 0.25], ["Ga", "4c", 0, 0.6138, 0.25]], "relaxed_in": "r²SCAN", "before_relaxation": {"source": "a calculated one from the Alexandria database", "space_group": "Cmcm", "cell": {"a": 4.494, "b": 27.502, "c": 4.359}, "sites": [["Sr", "4c", 0, 0.2014, 0.25], ["La", "4c", 0, 0.9324, 0.25], ["Ga", "4c", 0, 0.3367, 0.25], ["Ga", "4c", 0, 0.5229, 0.25], ["Ga", "4c", 0, 0.6136, 0.25]]}}, "notes_on_the_results": {"notes": ["The formation energy is relative to fcc Sr (ferromagnetic in r²SCAN, unlike the real metal; the moments lower that metal by about 8 meV per Sr atom), double hcp La and α-Ga.", "The relaxed crystal is itself among the listed phases, one from Alexandria.", "No lower state came from starting with parallel or opposed spins."]}, "run_times": {"relaxation_and_ground_state": ["The learned potential PET-MAD, first guess at the structure, which DFT may not use (10 atoms): 10 s on 4 vCPUs (AMD EPYC).", "r²SCAN single point, 9 runs (10 atoms): from 6 s (120 k-points, light settings) to 36 s (120 k-points, spin-polarised, light settings) on 4 vCPUs, summing to 3.5 min.", "r²SCAN single point, 4 runs (20 atoms, spin-polarised, light settings): from 8 s (60 k-points) to 19 s (98 k-points) on 16 vCPUs (AMD EPYC), summing to 56 s.", "r²SCAN relaxation (10 atoms, 144 k-points, 5 steps): 23 s on 16 vCPUs (AMD EPYC).", "r²SCAN single point with band energies (10 atoms, 168 k-points, bands at 148 k-points): 10 s on 16 vCPUs (AMD EPYC).", "Together these used 38 vCPU-minutes."]}}